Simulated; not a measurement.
{"formula": "Li2CrO2", "space_group": "Immm", "property": "magnetocrystalline anisotropy and orbital moments", "method": {"name": "r²SCAN with spin–orbit coupling, in the projected form, by second variation", "program": "dft", "known_error": "Our tests hardly cover such a crystal, and so don't give its error. r²SCAN has no unique form for spins that can tilt. On 60 random magnets with small cells, in the DFT code but with older PAW data and coarser k-meshes, the spin–orbit part in its multicollinear form, which we trust less, differed from the projected form's by a median of 21%, and had the other sign for 6. In the projected form, second variation came within 10% of self-consistent runs for 56 of the 58 of those that had both."}, "notes": ["Spin–orbit coupling is added to the collinear state by second variation. In r²SCAN the spin moments within atomic spheres are Cr ±2.84 μB. This calculation leaves out the U, so its moments and gap differ from the ground state's. Without spin–orbit coupling, and on a rough k-mesh, the gap is about 1.8 eV.", "The anisotropy is for 0 K, and includes the dipolar energy. We haven't tested the orbital moments against measurements.", "The remaining notes are on the crystal's structure and ground state.", "In our tests on oxides, the gap in r²SCAN with a U missed measured ones by 0.5 eV on average, and was about as often too wide as too narrow.", "r²SCAN+U can choose the wrong magnetic order, or give one to a crystal that really has none."], "caution": "Some of these results are doubtful; see the notes after them.", "structure": {"cell": {"a": 2.895, "b": 3.617, "c": 9.594}, "sites": [["Li", "4i", 0, 0, 0.2844], ["Cr", "2a", 0, 0, 0], ["O", "4j", 0.5, 0, 0.1449]], "relaxed_in": "r²SCAN+U (U = 1 eV on Cr)", "starting_structure": "a calculated one from the Materials Project"}, "values": {"anisotropy_constant_MJ_per_m3": 0.8, "anisotropy_energy_meV_per_magnetic_atom": 0.25, "easy_axis": "b", "hard_axis": "a", "direction_is_clear_of_the_known_error": null, "orbital_moments_μB": {"spins along b": {"Cr": -0.024}, "spins along c": {"Cr": -0.012}}}, "ground_state": {"method": "r²SCAN+U", "program": "dft", "energy_above_hull_meV_per_atom": 57, "magnetic_order": "antiferromagnetic"}, "notes_on_the_results": {"notes": ["In the calculated order, spins are opposed in all of the Cr–Cr pairs at 2.90 Å and in all at 3.62 Å. The real crystal's pattern can be another.", "These values may be far off, even in sign, since it is an insulator whose Cr has 4 of one spin's d orbitals, and none of the other's, over 80% full.", "The easiest direction comes out as b. Spins along c cost 0.250 meV per magnetic atom more, and along a, the hardest, 0.317. The barrier between the first two is K = 0.80 MJ/m³. In our tests on insulators semilocal functionals have missed by as much as this K, so which direction is easiest is in some doubt.", "In meV per magnetic atom, the energy along c less that along b is made of +0.283 from spin–orbit coupling in second variation and −0.033 from the dipolar fields between the atoms (without a sample's shape). Half the change in each element's spin–orbit energy is Li +0.000, Cr +0.280, O +0.003. That splits what two elements cause together equally between them, and would add up to the first part if second order were exact.", "Orbital moments are means over a site's atoms, projected on orthogonalised (Löwdin) atomic orbitals, in second variation, and positive where parallel to the atom's spin.", "The dipolar part is summed over the spin density of the run without spin–orbit coupling. It leaves out each atom's field on itself, taking an atom to be all the points that lie nearest to it. With touching spheres as the atoms, it would be +0.006 meV per magnetic atom, in place of −0.033.", "In its projected form, r²SCAN sees the spin density only along the direction that is being tested, so a tilt of the spins away from that direction has no exchange field.", "The finest k-mesh has 768 points, with a smearing of 0.05 eV. The directions are compared by their free energies at that smearing. The PAW data and the cutoff, of 594 eV, are the defaults of the DFT code.", "The remaining notes are on the crystal's structure and ground state.", "The crystal's relaxation began in space group C2/m with 10 atoms in the primitive cell, and ended within 0.03 Å of the higher symmetry of space group Immm.", "Learned potentials relaxed some other structures of this formula and put them higher, and DFT didn't calculate them, so one may still be lower.", "The lowest calculated mixture of competing phases rests on the fitted energy of Cr, with which that metal's compounds are usually off by 0.1 eV for each of its atoms, and seldom by over 0.3. Alloys and other metal-rich compounds of Cr are left out in r²SCAN+U, and one of them might lower the mixture."]}, "run_times": {"this_property": ["r²SCAN single point (10 atoms, 96 k-points, spin-polarised): 7 s on 4 vCPUs (Intel Xeon).", "NumPy and SciPy, dipolar sum over the spin density: 4 s on 4 vCPUs (Intel Xeon).", "r²SCAN single point with force-theorem magnetic anisotropy, continued from the converged state (10 atoms, 96 k-points, 768-point k-mesh for the non-self-consistent bands, spin-polarised): 68 s on 4 vCPUs (Intel Xeon).", "Together these used 5.3 vCPU-minutes."]}}